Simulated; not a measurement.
{"formula": "Y3Rh2Zn9", "space_group": "Immm", "property": "electric field gradients and quadrupole couplings", "method": {"name": "r²SCAN", "program": "dft", "known_error": "In our tests on 74 crystals, 83 quadrupole couplings of various elements lay typically 10% from the measured ones, and within 25% four times in five, though small ones can be far off."}, "notes": ["The gradients are for atoms at rest. Vzz is the tensor's principal value of largest size. A coupling is the size of eQVzz/h, for the isotope's tabulated quadrupole moment Q (Stone, IAEA, INDC(NDS)-0833, 2021). A site's number counts its element's sites in the structure's order."], "caution": "Some of these results are doubtful; see the notes after them.", "structure": {"cell": {"a": 4.274, "b": 8.913, "c": 12.659}, "sites": [["Y", "2a", 0, 0, 0], ["Y", "4i", 0, 0, 0.3075], ["Rh", "4h", 0, 0.1871, 0.5], ["Zn", "2d", 0.5, 0, 0.5], ["Zn", "8l", 0, 0.2789, 0.1262], ["Zn", "8l", 0, 0.3589, 0.3358]], "relaxed_in": "r²SCAN", "starting_structure": "a calculated one from the Alexandria database"}, "values": {"sites": {"Y1": {"Vzz_1e21_V_per_m2": 4.15, "asymmetry": 0.52}, "Y2": {"Vzz_1e21_V_per_m2": -4.47, "asymmetry": 0.65}, "Rh": {"Vzz_1e21_V_per_m2": 2.76, "asymmetry": 0.84}, "Zn1": {"Vzz_1e21_V_per_m2": -3.58, "asymmetry": 0.58, "Vzz_axis": "along a", "isotope": "67Zn", "quadrupole_coupling_size_MHz": 10.6, "highest_NQR_line_MHz": 3.0}, "Zn2": {"Vzz_1e21_V_per_m2": -4.96, "asymmetry": 0.82, "Vzz_axis": "along a", "isotope": "67Zn", "quadrupole_coupling_size_MHz": 14.6, "highest_NQR_line_MHz": 3.99}, "Zn3": {"Vzz_1e21_V_per_m2": -3.91, "asymmetry": 0.77, "Vzz_axis": "at 40° to its shortest bond (to Zn)", "isotope": "67Zn", "quadrupole_coupling_size_MHz": 11.5, "highest_NQR_line_MHz": 3.17}}}, "ground_state": {"method": "r²SCAN", "program": "dft", "energy_above_hull_meV_per_atom": 32, "magnetic_order": "none"}, "notes_on_the_results": {"notes": ["At Y1, Y2 and Rh, a coarser mesh of k-points may change the gradient by up to a quarter, or by 0.04 × 10²¹ V/m² where it is small.", "Where the asymmetry is near 1, Vzz's sign and axis say little."]}, "run_times": {"this_property": ["r²SCAN single point with electric field gradients, 2 runs (14 atoms): 12 s (400 k-points) and 21 s (864 k-points) on 16 vCPUs (AMD EPYC)."]}}